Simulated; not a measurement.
{"formula": "YAg6Al4", "space_group": "P-6m2", "property": "plasma frequency and Fermi velocity", "method": {"name": "r²SCAN", "program": "The DFT code and BoltzTraP2 26.3.1", "known_error": "In our tests on 28 metals, its plasma frequencies missed the measured ones by 13% in the median and were mostly too high, most of all in the magnets Fe and FeSn, at 1.7 and 2.6 times the measured."}, "notes": ["BoltzTraP2 interpolated the bands from 592 irreducible k-points. The sums over the Fermi surface are at 300 K, without spin–orbit coupling. The plasma frequency is Drude's, unscreened. All electrons are taken to have one mean free path λ, which isn't calculated. Correlations that make electrons heavier are left out."], "structure": {"cell": {"a": 7.375, "c": 4.236}, "sites": [["Y", "1a", 0, 0, 0], ["Ag", "3j", 0.5353, 0.4647, 0], ["Ag", "3k", 0.2017, 0.7983, 0.5], ["Al", "1c", "1/3", "2/3", 0], ["Al", "3k", 0.8011, 0.1989, 0.5]], "relaxed_in": "r²SCAN", "starting_structure": "a calculated one from the Alexandria database"}, "values": {"plasma_frequency_eV": 5.41, "rms_fermi_velocity_1e5_m_per_s": 7.88, "resistivity_times_mean_free_path_1e-16_ohm_m2": 14.3, "lowest_plasma_frequency_eV": 5.09, "highest_plasma_frequency_eV": 6.0, "resistivity_times_mean_free_path_along_best_axis_1e-16_ohm_m2": 11.0, "resistivity_times_mean_free_path_along_worst_axis_1e-16_ohm_m2": 16.8}, "ground_state": {"method": "r²SCAN", "program": "dft", "energy_above_hull_meV_per_atom": 69, "magnetic_order": "none"}, "notes_on_the_results": {"notes": ["The plasma frequency is 5.09 eV in the ab plane and 6.00 along c, with a root mean square of 5.41. On their own k-mesh, these sums have 0.33 states per eV and atom at the Fermi level.", "The resistivity times λ is 16.8 × 10⁻¹⁶ Ω m² in the ab plane and 11.0 along c, with a harmonic mean of 14.3."]}, "run_times": {"this_property": ["r²SCAN single point with band energies (11 atoms, 243 k-points, bands at 48 k-points): 25 s on 4 vCPUs (AMD EPYC).", "r²SCAN single point with band energies, 6 runs (11 atoms, 243 k-points): from 12 s (bands at 108 k-points) to 33 s (bands at 320 k-points) on 16 vCPUs (AMD EPYC), summing to 2.5 min.", "BoltzTraP2, band interpolation and Boltzmann transport, 4 runs (11 atoms, 6 bands): from 8 s (108 irreducible k-points) to 19 s (592 irreducible k-points) on 4 vCPUs (Intel Xeon), summing to 48 s.", "Together these used 44 vCPU-minutes."]}}